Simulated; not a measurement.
{"formula": "Na5CeO4", "space_group": "C2/m", "property": "Bader charges", "method": {"name": "r²SCAN+U (U = 1 eV on Ce), with Bader's analysis of the density", "program": "our DFT code", "known_error": "In our tests on over 100 crystals, our DFT code's and VASP's mean charges of an element differed by 0.01 e in the median, and by about 0.3 e at most, in perchlorates, where our DFT code's match a calculation with all the electrons."}, "notes": ["Sites are numbered by element in the order of the structure's list, and are given only where an element's atoms differ by 0.05 e or more.", "A Bader charge is not an oxidation state: in a salt it's usually smaller, and in an alloy it also counts how the atoms share the space.", "Our own script averages the atoms' charges, and gives any maximum of the density on a bond between two like atoms of a non-metal or metalloid to those atoms.", "Electrons between the atoms, as in an electride, count as an atom's unless the density has a maximum there."], "caution": "The crystal's structure or ground state is in some doubt; see the notes after the results.", "structure": {"cell": {"a": 14.406, "b": 3.517, "c": 6.827, "beta": 99.67}, "sites": [["Na", "2a", 0, 0, 0], ["Na", "4i", 0.3222, 0, 0.6344], ["Na", "4i", 0.3404, 0, 0.2055], ["Ce", "2c", 0, 0, 0.5], ["O", "4i", 0.1534, 0, 0.5741], ["O", "4i", 0.4941, 0, 0.7265]], "relaxed_in": "r²SCAN+U (U = 1 eV on Ce)", "starting_structure": "a calculated one from the Alexandria database"}, "values": {"mean_charges_e": {"Na": 0.7, "Ce": 2.25, "O": -1.44}, "charges_of_unlike_sites_e": {"Na1": 0.85, "Na2": 0.83, "Na3": 0.5}, "mean_basin_volumes_Å3": {"Na": 15.0, "Ce": 16.2, "O": 19.8}}, "ground_state": {"method": "r²SCAN+U", "program": "our DFT code", "energy_above_hull_meV_per_atom": 28, "magnetic_order": "none"}, "notes_on_the_results": {"notes": ["The remaining notes are on the crystal's structure and ground state.", "The crystal comes out as a metal with its U, which suits insulators: a U favours moments, and an order of charges or orbitals that would open a gap can be missed."]}, "run_times": {"this_property": ["Our DFT code, r²SCAN+U single point with Bader charges (10 atoms, 600 k-points): 19 s on 16 vCPUs (Intel Xeon)."]}}